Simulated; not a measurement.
{"formula": "V3Mn2Ru", "space_group": "P4/mmm", "property": "electric field gradients and quadrupole couplings", "method": {"name": "r²SCAN", "program": "dft", "known_error": "In our tests on 74 crystals, none a known magnet or with a U, 83 quadrupole couplings lay typically 10% from the measured ones, but small ones can be far off, and in four salts with nearly degenerate d orbitals Fe's Mössbauer splittings were mostly 1.6 to 3 times too large."}, "notes": ["The gradients are for atoms at rest. Vzz is the tensor's principal value of largest size. A coupling is the size of eQVzz/h, for the isotope's tabulated quadrupole moment Q (Stone, IAEA, INDC(NDS)-0833, 2021). A site's number counts its element's sites in the structure's order.", "The gradients are those of the magnetic state, whose order, uneven filling of the orbitals or slight distortion can give a site a gradient or an asymmetry that the structure's symmetry forbids. Where it makes a site's atoms differ, the largest is given. An NQR line leaves out the hyperfine field of that order, which would split it.", "The remaining notes are on the crystal's structure and ground state.", "r²SCAN can give a metal moments that are too large, or that the real one lacks, and can choose the wrong order.", "r²SCAN's large moments on V made several metals' volumes over 5% too large in our tests."], "caution": "Some of these results are doubtful; see the notes after them.", "values": {"sites": {"V1": {"Vzz_1e21_V_per_m2": 0.69, "asymmetry": 0.0, "Vzz_axis": "along c", "isotope": "51V", "quadrupole_coupling_size_MHz": 0.865, "highest_NQR_line_MHz": 0.185}, "V2": {"Vzz_1e21_V_per_m2": -0.17, "asymmetry": 0.0, "Vzz_axis": "along c", "isotope": "51V", "quadrupole_coupling_size_MHz": 0.218, "highest_NQR_line_MHz": 0.047}, "Mn": {"Vzz_1e21_V_per_m2": -0.2, "asymmetry": 0.0, "isotope": "55Mn", "quadrupole_coupling_size_MHz": 1.62, "highest_NQR_line_MHz": 0.487}, "Ru": {"Vzz_1e21_V_per_m2": 2.33, "asymmetry": 0.0, "isotope": "101Ru", "quadrupole_coupling_size_MHz": 25.9, "highest_NQR_line_MHz": 7.76}}}, "structure": {"cell": {"a": 2.988, "c": 8.986}, "sites": [["V", "1a", 0, 0, 0], ["V", "2g", 0, 0, 0.3306], ["Mn", "2h", 0.5, 0.5, 0.1642], ["Ru", "1d", 0.5, 0.5, 0.5]], "relaxed_in": "r²SCAN", "starting_structure": "a calculated one from the Open Quantum Materials Database"}, "ground_state": {"method": "r²SCAN", "program": "dft", "energy_above_hull_meV_per_atom": 17, "magnetic_order": "ferrimagnetic"}, "notes_on_the_results": {"notes": ["By Löwdin's projections, V1's d orbitals hold 3.95 electrons, and dxy + dx²−y² − (dxz + dyz)/2 − dz² is +0.01, with z along the axis of Vzz; V2's d orbitals hold 3.87 electrons, and dxy + dx²−y² − (dxz + dyz)/2 − dz² is −0.01, with z along the axis of Vzz. These counts move charge from anions to cations, so they compare only between sites with like neighbours, and to about 0.03 electron. A positive imbalance makes Vzz more positive, but uneven p orbitals, which aren't counted, often outweigh it.", "At Mn and Ru, a coarser mesh of k-points may change the gradient by up to a quarter, or by 0.04 × 10²¹ V/m² where it is small."]}, "run_times": {"this_property": ["r²SCAN single point with electric field gradients, 2 runs (6 atoms, spin-polarised): 63 s (4,704 k-points) and 66 s (2,250 k-points) on 16 vCPUs (AMD EPYC).", "r²SCAN single point (6 atoms, 1,152 k-points, spin-polarised): 67 s on 4 vCPUs (AMD EPYC).", "Together these used 39 vCPU-minutes."]}}